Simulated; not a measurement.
{"formula": "K2Sn(NH2)6", "space_group": "R-3", "property": "refractive index and optical absorption", "method": {"name": "r²SCAN by independent particles, moved to HSE06's gap, without excitons, local fields, phonons or spin–orbit coupling", "program": "dft", "known_error": "In our tests on 54 crystals with direct gaps over 1.2 eV, it missed the refractive index measured below the gap by 3% on average, while Abbe numbers were about a quarter too high, and absorption near the edge was often only half the measured."}, "notes": ["The onsets share the error of HSE06's gap. In our tests on 150 semiconductors to which it gave 1 to 4 eV, HSE06 missed the measured gap by 0.3 eV on average, and was up to about 1 eV too narrow in ionic ones.", "The remaining notes are on the crystal's structure and ground state.", "The gap in r²SCAN is typically 20 to 30% too narrow, by our tests."], "structure": {"cell": {"a": 6.317, "c": 20.026}, "sites": [["K", "6c", 0, 0, 0.178], ["Sn", "3a", 0, 0, 0], ["N", "18f", 0.003, 0.2795, 0.0657], ["H", "18f", 0.0421, 0.7636, 0.2957], ["H", "18f", 0.0692, 0.5534, 0.2584]], "relaxed_in": "r²SCAN", "starting_structure": "a calculated one from the Materials Project"}, "values": {"refractive_index_at_long_wavelengths": 1.61, "electronic_permittivity": 2.61, "refractive_index_at_589_nm": 1.64, "refractive_index_at_589_nm_by_polarisation": {"across c": 1.62, "along c": 1.67}, "birefringence_at_long_wavelengths": 0.037, "birefringence_at_589_nm": 0.048, "abbe_number": 34, "onset_of_direct_absorption_at_1_per_μm_eV": 4.18, "onset_above_band_gap_eV": 0.34, "onset_of_direct_absorption_at_10_per_μm_eV": 5.37, "direct_absorption_at_589_nm_per_μm": 0, "efficiency_of_an_ideal_solar_cell_0.5_μm_thick_by_direct_absorption_percent": 0.0}, "ground_state": {"method": "r²SCAN", "program": "dft", "energy_above_hull_meV_per_atom": 0, "magnetic_order": "none"}, "notes_on_the_results": {"notes": ["Every transition is moved up by 0.88 eV, which makes the least direct gap 3.84 eV, as in HSE06. That is also its band gap.", "The transition across r²SCAN's least direct gap, at Γ, is forbidden or nearly so: its Kane energy 2|p|²/m is under 0.01 eV. The first transition at that point whose mean Kane energy is 1 eV or more lies 0.32 eV higher.", "Direct absorption that is under 1 per μm, but can still matter in a thick piece, begins at the least direct gap of 3.84 eV.", "Some polarisation reaches 1 per μm at 4.15 eV, and at 4.91 eV all of them do, a spread of 0.76 eV. By axis, it is first reached at 4.91 eV across c and 4.15 eV along c.", "Up to 11 eV, the mean ε₂, smoothed, has 5 peaks, of which the lowest in energy and the most prominent are 0.88 at 5.8 eV, 1.6 at 7.1 eV, 2.1 at 7.9 eV and 2.8 at 10.7 eV."]}, "run_times": {"this_property": ["HSE06 single point with band energies (21 atoms, 50 k-points, bands at 2 k-points): 15 s on 16 vCPUs (AMD EPYC).", "r²SCAN single point with independent-particle optics, 2 runs (21 atoms, 81 k-points): 8 s (1 k-point for the optics, 31 empty bands) and 1.8 min (55 empty bands) on 4 vCPUs (AMD EPYC).", "Together these used 12 vCPU-minutes."]}}